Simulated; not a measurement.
{"formula": "Mg6PdAg3", "space_group": "P2_1/m", "property": "orbital make-up of the electronic states", "method": {"name": "r²SCAN, with Löwdin's projections of the states", "program": "our DFT code", "known_error": "In our tests on 61 crystals, our DFT code and VASP agreed within 0.05 eV on a centre and 1 point on a share nine times in ten, but another choice of orbitals often changes a share by 10 to 60% of itself, and typically moves a centre by 0.1 eV, or by 0.3 for an early metal's d and 0.7 for a metal's p."}, "notes": ["Our DFT code projects the states on free atoms' orbitals, made orthogonal by Löwdin's method, and our own script averages over energy, so counts and shares are approximate.", "A shell's centre is the mean energy of the middle 80% of its filled states, over all its element's atoms, and its marks are the means around their 10% and 90% points. Its count includes its share of the bonds, so a formally empty shell has one too.", "Energies are from the Fermi level, and states are counted down to −12 eV. A shell may have gaps between its marks, so its centre is a mean and needn't be a level. Weight in a distant band can pull a mark far out, and the centre too.", "Densities of states are of both spins, and are converged to about 5%, except beside narrow peaks and in dips. Those at the Fermi level are averaged over about 0.1 eV, so beside a steep edge they take in its tail."], "caution": "Some of these results are doubtful; see the notes after them.", "structure": {"cell": {"a": 8.146, "b": 4.646, "c": 9.939, "beta": 105.08}, "sites": [["Mg", "2e", 0.0381, 0.25, 0.4038], ["Mg", "2e", 0.2677, 0.25, 0.9952], ["Mg", "2e", 0.3518, 0.25, 0.2997], ["Mg", "2e", 0.4332, 0.25, 0.6084], ["Mg", "2e", 0.647, 0.25, 0.1826], ["Mg", "2e", 0.8569, 0.25, 0.8138], ["Pd", "2e", 0.5556, 0.25, 0.8882], ["Ag", "2e", 0.1444, 0.25, 0.7045], ["Ag", "2e", 0.7412, 0.25, 0.5103], ["Ag", "2e", 0.9555, 0.25, 0.1046]], "relaxed_in": "r²SCAN", "starting_structure": "a calculated one from the Alexandria database"}, "values": {"filled_shells": {"Pd 4d": {"electrons_per_atom": 9.7, "centre_eV": -3.13, "lower_mark_eV": -3.9, "upper_mark_eV": -2.2}, "Ag 4d": {"electrons_per_atom": 9.9, "centre_eV": -5.39, "lower_mark_eV": -6.0, "upper_mark_eV": -4.7}}, "states_at_the_fermi_level_per_eV_per_atom": 0.28, "mean_states_per_eV_per_atom_in_ranges_from_the_fermi_level": {"−1.5 to 0 eV": 0.32, "−0.3 to 0 eV": 0.3, "0 to 0.3 eV": 0.27, "0 to 1.5 eV": 0.26}, "shares_at_the_fermi_level_percent": {"Pd 4d": 4, "Ag 4d": 3, "the rest": 93}, "states_at_the_fermi_level_per_eV_per_atom_of_its_element": {"Pd 4d": 0.12, "Ag 4d": 0.024}}, "ground_state": {"method": "r²SCAN", "program": "our DFT code", "energy_above_hull_meV_per_atom": 23, "magnetic_order": "none"}, "notes_on_the_results": {"notes": ["Within 1.5 eV of the Fermi level the density of states, per eV and atom and averaged over about 0.1 eV, is highest (0.36) at −0.95 eV. Within 1.5 eV of the Fermi level it is lowest (0.23) at +1.05 eV.", "The rest of the states lies in shells that aren't named, such as most elements' outer s, or in no orbital, as between the atoms. At the Fermi level it is so large that the named shells are a poor description. Most metals' empty p shells aren't projected on, so their neighbours' counts and shares take in part of that weight."]}, "run_times": {"this_property": ["Our DFT code, r²SCAN single point with density of states (20 atoms, 160 k-points, 882-point k-mesh for the density of states): 74 s on 16 vCPUs (AMD EPYC)."]}}